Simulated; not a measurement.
{"material": "amorphous SiO₂/largely crystalline HfO₂ with an oxide layer of 50% B and 50% P", "family": "dipole layers between amorphous silica and largely crystalline hafnia", "design": {"dopant": "P", "codopant": "B", "share": 50}, "added_cations_1e14_per_cm2": {"B": 3.63, "P": 3.63}, "method": "Learned potentials made this structure. NEP89 quenched the two films, and PET-MAD relaxed them, and then, with every mass set to 25 u, melted the middle of the stack at 5000 K, held it at 3200 K for 4.5 ps, cooled it to 1400 K in 9 ps and then to 100 K, and relaxed it. r²SCAN at 500 eV (PAW, Γ point, dipole correction) then relaxed it for up to 12 steps, towards 0.12 eV/Å. Atoms tagged 0 stayed where the potentials put them, and those tagged 2 moved as one body. The undoped stacks' and crystalline oxides' values were calculated beforehand in the DFT code, with the same PAW files. A threshold shift is the vacuum step of a blank, which is the same stack with a layer of HfO₂, less this stack's. In trials with P alone, no chain of bonds joined the silica to the hafnia in 3 of 16 cells. The shift of such a cell is that of two separate faces with the oxide between them, and not of a bonded gate stack.", "check_against_measurements": "This method missed its check: for six elements, differences between mean shifts were 0.32 V off, where 0.25 was allowed and predicting no change gives 0.44. That supports a large change's direction, and not its size. The other quantities are unchecked. No measured shift was compared for B. No measured shift was compared for P.", "limits": "There is no silicon channel, gate metal or fixed charge, and the layer was put at the interface by hand. The potentials have no explicit long-range electrostatics. PET-MAD's energies favour large dipoles more than r²SCAN's do, so it probably exaggerates differences between layers. The slab's free faces can set its gap. The melt's height is fixed by an assumed volume for each oxide, which the added thickness mostly repeats.", "note": "This is one small glass. Its step scatters from glass to glass by 0.6 to 1.2 V, depending on the layer, so only the mean of many is a prediction. A state's shares are as the DFT code divides it among the atoms, and another division would give other shares.", "zero_of_the_shifts": "The blank only adds HfO₂ to HfO₂, which should shift nothing, yet its vacuum step lies 0.26 ± 0.05 V from that of the stack with no layer, for an unknown cause. So the zero of these shifts is unsure by about that much, and those from the blank were mostly more negative than the measured ones.", "threshold_shift_of_all_cells_V": {"mean": -0.343, "standard_error": 0.113, "cells": 126, "mean_from_the_stack_with_no_layer": -0.078}, "r2SCAN": {"vacuum_step_hafnia_less_silica_eV": -0.782, "slab_gap_eV": 4.412, "highest_filled_state_shares": {"O": 0.94, "Si": 0.0, "Hf": 0.05, "P": 0.0, "B": 0.0}, "lowest_empty_state_shares": {"O": 0.39, "Si": 0.0, "Hf": 0.61, "P": 0.0, "B": 0.0}, "threshold_shift_V": -0.878, "largest_force_left_eV_per_angstrom": 0.113, "dopants": {"B": {"effective_coordination_number": 2.93, "oxygen_bond_angstrom": 1.37, "share_of_its_oxygens_on_Si": 0.27, "share_of_its_oxygens_on_Hf": 0.45}, "P": {"effective_coordination_number": 3.97, "oxygen_bond_angstrom": 1.537, "share_of_its_oxygens_on_Si": 0.19, "share_of_its_oxygens_on_Hf": 0.69}}, "Si_O_Si_bridges": 45, "oxygens_on_one_Si": 6, "O_O_bonds": 0}, "structure_from_the_learned_potentials": {"cell_angstrom": [10.5, 10.5, 29.0], "elements": "O O O O O O Si O O O O Si O Si O O O O O O Si Si O O O Si O O Si Si O O Si O O O Si Si O O O Si O Si O Si O O O O O Si Si Si O O Si Si O Si O Si O Si O O O Si O O O Si O Hf Hf O O Hf O Hf Hf O O Hf O O Hf O O O O O Hf Hf Hf O O O O O O Hf O Hf O O O Hf O Hf O Hf Hf Hf O O Hf O O O O O O Hf O O O O O O O O Hf O O O Hf Hf O O Hf Hf O O P P P O O P O O O O O O O O O O B B O O B O O B", "tags": "011100101001001010101011100101000010110010110100011001110010010011011101122211221122222221111111222122221222111221111121211112221121122121222111111111111111111111111111", "positions_angstrom": [[5.513, 0.102, 5.32], [9.751, 0.519, 9.531], [9.112, 4.09, 13.445], [6.109, 7.179, 10.08], [1.048, 9.253, 6.083], [4.401, 6.578, 8.208], [4.39, 3.629, 9.538], [0.268, 1.223, 5.279], [6.738, 1.043, 12.16], [9.171, 1.807, 7.265], [7.974, 6.078, 5.15], [6.058, 2.499, 12.035], [6.774, 4.021, 6.129], [9.333, 6.546, 7.892], [0.764, 8.975, 10.525], [2.059, 8.61, 8.397], [0.022, 6.719, 11.804], [5.366, 3.629, 8.21], [9.28, 6.698, 9.486], [2.837, 3.448, 8.77], [4.948, 7.764, 9.135], [8.251, 4.642, 5.929], [4.264, 4.924, 10.567], [7.921, 6.882, 11.872], [7.246, 3.579, 11.991], [6.03, 10.327, 8.334], [4.247, 4.987, 6.166], [6.553, 0.038, 9.838], [10.263, 1.562, 8.417], [2.299, 9.122, 9.882], [8.074, 7.434, 7.338], [4.642, 2.486, 5.911], [9.298, 1.867, 5.645], [9.106, 3.44, 5.207], [0.516, 0.619, 11.887], [2.879, 0.58, 5.819], [7.114, 10.214, 11.333], [1.232, 5.649, 11.747], [4.71, 0.629, 7.793], [7.489, 8.835, 5.224], [5.401, 2.76, 13.535], [4.408, 0.924, 6.203], [2.64, 6.388, 12.033], [2.063, 1.018, 11.572], [7.22, 0.104, 7.28], [4.055, 5.596, 12.047], [5.75, 8.758, 8.097], [9.016, 5.047, 7.318], [2.831, 7.26, 6.263], [2.094, 2.566, 11.117], [2.634, 0.158, 10.312], [1.318, 0.357, 6.199], [1.547, 7.996, 6.99], [1.595, 3.458, 9.826], [3.982, 7.142, 15.29], [1.323, 4.978, 10.275], [7.268, 7.373, 5.904], [4.265, 6.544, 6.586], [6.327, 8.965, 12.0], [5.257, 3.793, 6.598], [1.049, 0.831, 7.736], [6.407, 7.39, 11.646], [5.643, 7.14, 5.944], [7.098, 10.354, 5.668], [5.083, 2.599, 10.696], [3.77, 8.38, 10.122], [0.276, 7.023, 7.272], [10.174, 10.177, 10.848], [5.309, 6.523, 12.454], [0.25, 2.908, 9.148], [8.124, 0.929, 5.007], [9.163, 6.286, 11.028], [2.09, 9.69, 20.233], [0.374, 1.864, 23.563], [0.375, 7.119, 23.561], [5.627, 3.017, 23.984], [4.291, 0.34, 15.083], [3.595, 0.627, 19.751], [9.129, 8.268, 23.986], [9.126, 9.704, 22.457], [0.48, 0.403, 19.863], [9.103, 10.13, 20.359], [2.12, 8.266, 23.987], [7.374, 7.12, 23.566], [7.374, 0.615, 21.976], [3.874, 0.614, 21.974], [2.125, 4.453, 22.464], [5.625, 8.268, 23.993], [9.125, 5.826, 23.934], [6.728, 5.252, 17.992], [5.597, 7.06, 20.084], [2.234, 4.668, 20.385], [5.08, 6.326, 16.757], [3.262, 1.368, 16.604], [7.27, 0.375, 19.846], [0.551, 6.72, 17.968], [7.378, 3.341, 22.17], [3.875, 5.866, 21.979], [0.378, 5.857, 21.981], [9.016, 8.735, 16.701], [0.376, 3.332, 22.172], [3.874, 7.117, 23.565], [5.622, 0.577, 23.931], [2.124, 9.702, 22.456], [3.666, 3.024, 15.327], [0.375, 8.581, 22.163], [2.128, 5.824, 23.936], [5.626, 4.457, 22.46], [4.202, 4.889, 18.022], [2.08, 8.362, 18.151], [10.007, 1.924, 18.737], [5.624, 9.705, 22.462], [9.129, 4.455, 22.463], [7.214, 5.978, 19.83], [8.57, 6.385, 16.454], [9.164, 5.128, 20.244], [5.722, 3.498, 18.365], [2.126, 7.145, 19.866], [2.123, 3.014, 23.992], [5.39, 4.814, 15.203], [3.875, 3.34, 22.175], [4.3, 1.973, 18.342], [1.958, 1.717, 19.922], [3.91, 6.047, 19.779], [3.084, 10.26, 17.91], [9.124, 0.574, 23.93], [3.876, 8.588, 22.176], [0.374, 0.607, 21.978], [5.653, 4.462, 20.286], [5.469, 10.208, 20.287], [7.374, 5.867, 21.982], [7.405, 10.493, 17.948], [10.218, 5.42, 16.717], [9.125, 3.016, 23.989], [5.623, 5.826, 23.934], [3.867, 7.374, 18.032], [7.375, 1.871, 23.559], [0.648, 5.709, 19.869], [7.374, 8.588, 22.175], [2.124, 0.572, 23.928], [3.874, 1.867, 23.56], [8.07, 1.696, 17.264], [2.968, 8.938, 14.068], [2.026, 8.2, 16.147], [4.6, 3.793, 14.415], [0.265, 2.836, 17.759], [8.041, 7.649, 17.204], [3.018, 0.649, 12.861], [8.167, 7.49, 18.72], [3.027, 10.47, 14.288], [8.703, 9.8, 11.428], [0.269, 9.702, 18.086], [6.59, 7.774, 16.746], [9.54, 0.508, 16.452], [0.252, 5.103, 14.897], [0.882, 4.451, 12.771], [1.912, 0.548, 15.143], [9.623, 3.297, 16.778], [9.064, 4.672, 11.121], [3.807, 4.524, 13.266], [9.787, 9.861, 17.086], [2.988, 8.037, 15.225], [7.29, 2.275, 19.182], [0.627, 4.233, 18.309], [10.404, 4.539, 13.72], [1.478, 2.235, 17.123], [6.505, 2.649, 16.69], [8.488, 4.077, 12.213]]}, "structure_after_r2SCAN": {"cell_angstrom": [10.5, 10.5, 29.0], "elements": "O O O O O O Si O O O O Si O Si O O O O O O Si Si O O O Si O O Si Si O O Si O O O Si Si O O O Si O Si O Si O O O O O Si Si Si O O Si Si O Si O Si O Si O O O Si O O O Si O Hf Hf O O Hf O Hf Hf O O Hf O O Hf O O O O O Hf Hf Hf O O O O O O Hf O Hf O O O Hf O Hf O Hf Hf Hf O O Hf O O O O O O Hf O O O O O O O O Hf O O O Hf Hf O O Hf Hf O O P P P O O P O O O O O O O O O O B B O O B O O B", "tags": "011100101001001010101011100101000010110010110100011001110010010011011101122211221122222221111111222122221222111221111121211112221121122121222111111111111111111111111111", "positions_angstrom": [[5.513, 0.102, 5.32], [9.718, 0.492, 9.486], [9.017, 3.991, 13.277], [6.082, 7.184, 10.08], [1.048, 9.253, 6.083], [4.401, 6.578, 8.208], [4.368, 3.625, 9.512], [0.268, 1.223, 5.279], [6.703, 1.036, 12.142], [9.171, 1.807, 7.265], [7.974, 6.078, 5.15], [5.956, 2.457, 11.985], [6.774, 4.021, 6.129], [9.333, 6.546, 7.892], [0.761, 8.976, 10.537], [2.059, 8.61, 8.397], [-0.057, 6.683, 11.791], [5.366, 3.629, 8.21], [9.261, 6.746, 9.476], [2.837, 3.448, 8.77], [4.933, 7.777, 9.132], [8.251, 4.642, 5.929], [4.264, 4.955, 10.478], [7.866, 6.869, 11.871], [7.093, 3.585, 11.905], [6.03, 10.327, 8.334], [4.247, 4.987, 6.166], [6.547, 0.029, 9.836], [10.263, 1.562, 8.417], [2.284, 9.14, 9.871], [8.074, 7.434, 7.338], [4.642, 2.486, 5.911], [9.298, 1.867, 5.645], [9.106, 3.44, 5.207], [0.465, 0.678, 11.796], [2.879, 0.58, 5.819], [7.09, 10.199, 11.336], [1.176, 5.65, 11.691], [4.71, 0.629, 7.793], [7.489, 8.835, 5.224], [5.238, 2.668, 13.456], [4.408, 0.924, 6.203], [2.579, 6.406, 11.938], [2.009, 1.052, 11.459], [7.22, 0.104, 7.28], [3.988, 5.604, 11.952], [5.75, 8.758, 8.097], [9.016, 5.047, 7.318], [2.831, 7.26, 6.263], [2.07, 2.61, 11.081], [2.564, 0.211, 10.18], [1.318, 0.357, 6.199], [1.547, 7.996, 6.99], [1.576, 3.486, 9.791], [3.374, 6.945, 14.955], [1.279, 5.011, 10.202], [7.268, 7.373, 5.904], [4.265, 6.544, 6.586], [6.292, 8.958, 12.003], [5.257, 3.793, 6.598], [1.049, 0.831, 7.736], [6.356, 7.382, 11.651], [5.643, 7.14, 5.944], [7.098, 10.354, 5.668], [4.99, 2.558, 10.65], [3.764, 8.419, 10.117], [0.276, 7.023, 7.272], [10.143, 10.17, 10.817], [5.234, 6.513, 12.43], [0.232, 2.914, 9.131], [8.124, 0.929, 5.007], [9.088, 6.281, 10.998], [1.426, 9.609, 19.848], [-0.289, 1.776, 23.182], [-0.288, 7.031, 23.18], [4.964, 2.929, 23.604], [3.885, 0.163, 15.008], [2.948, 0.541, 19.418], [8.465, 8.181, 23.605], [8.462, 9.616, 22.076], [-0.178, 0.323, 19.481], [8.451, 10.038, 19.977], [1.456, 8.179, 23.606], [6.711, 7.032, 23.185], [6.711, 0.527, 21.596], [3.211, 0.527, 21.594], [1.462, 4.365, 22.084], [4.962, 8.18, 23.613], [8.462, 5.738, 23.554], [6.154, 5.161, 17.64], [4.959, 6.982, 19.67], [1.581, 4.596, 20.001], [4.501, 6.279, 16.463], [2.715, 1.31, 16.333], [6.621, 0.27, 19.462], [-0.108, 6.65, 17.595], [6.715, 3.253, 21.789], [3.212, 5.778, 21.598], [-0.285, 5.77, 21.601], [8.412, 8.669, 16.283], [-0.287, 3.244, 21.791], [3.211, 7.029, 23.185], [4.959, 0.489, 23.55], [1.46, 9.614, 22.075], [3.283, 2.916, 15.024], [-0.289, 8.494, 21.782], [1.464, 5.737, 23.555], [4.963, 4.37, 22.079], [3.612, 4.824, 17.678], [1.441, 8.284, 17.777], [9.383, 1.84, 18.316], [4.961, 9.617, 22.081], [8.465, 4.367, 22.082], [6.595, 5.924, 19.462], [7.958, 6.335, 16.003], [8.513, 5.045, 19.859], [5.139, 3.424, 18.025], [1.466, 7.072, 19.493], [1.46, 2.926, 23.612], [5.018, 4.74, 15.044], [3.212, 3.252, 21.794], [3.694, 1.911, 18.057], [1.304, 1.63, 19.545], [3.257, 5.976, 19.417], [2.459, 10.193, 17.57], [8.46, 0.486, 23.549], [3.212, 8.5, 21.796], [-0.289, 0.52, 21.597], [5.042, 4.382, 19.92], [4.817, 10.114, 19.911], [6.71, 5.779, 21.601], [6.812, 10.388, 17.568], [9.582, 5.35, 16.373], [8.462, 2.928, 23.609], [4.96, 5.738, 23.553], [3.221, 7.313, 17.68], [6.712, 1.783, 23.178], [-0.001, 5.631, 19.502], [6.711, 8.501, 21.794], [1.46, 0.484, 23.547], [3.21, 1.779, 23.18], [7.47, 1.589, 16.888], [2.593, 8.855, 13.77], [1.456, 8.138, 15.764], [4.318, 3.68, 14.231], [-0.344, 2.758, 17.354], [7.446, 7.585, 16.792], [2.969, 0.588, 12.695], [7.583, 7.396, 18.305], [2.715, 10.363, 14.069], [8.678, 9.786, 11.406], [-0.353, 9.638, 17.676], [5.99, 7.734, 16.37], [8.933, 0.438, 16.024], [0.013, 5.162, 14.717], [0.808, 4.414, 12.667], [1.512, 0.483, 14.754], [9.037, 3.224, 16.351], [8.916, 4.672, 10.996], [3.658, 4.407, 13.008], [9.179, 9.794, 16.668], [2.449, 7.917, 14.891], [6.693, 2.17, 18.82], [-0.011, 4.143, 17.948], [10.278, 4.508, 13.557], [0.881, 2.175, 16.724], [5.891, 2.54, 16.348], [8.355, 4.044, 12.079]]}, "run_times": ["melt and quench of 2 cells with the learned potential PET-MAD, 64 runs (168 atoms): 2,124 to 6,098 s each on 4 vCPUs (AMD EPYC, Intel Xeon).", "r²SCAN relaxation, 128 runs (168 atoms): 118 to 1,279 s each on 16 vCPUs (AMD EPYC, Intel Xeon).", "HSE06 single point, 4 runs (168 atoms): 417 to 1,063 s each on 16 vCPUs (AMD EPYC, Intel Xeon)."]}